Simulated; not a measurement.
{"formula": "ZnMnF6", "space_group": "P-31c", "property": "Bader charges", "method": {"name": "r²SCAN+U (U = 1.7 eV on Mn), with Bader's analysis of the density", "program": "our DFT code", "known_error": "In our tests on over 100 crystals, our DFT code's and VASP's mean charges of an element differed by 0.01 e in the median, and by about 0.3 e at most, in perchlorates, where our DFT code's match a calculation with all the electrons."}, "notes": ["A Bader charge is not an oxidation state: in a salt it's usually smaller, and in an alloy it also counts how the atoms share the space.", "Our own script averages the atoms' charges, and gives any maximum of the density on a bond between two like atoms of a non-metal or metalloid to those atoms.", "The remaining notes are on the crystal's structure and ground state.", "In our tests on five chlorides and bromides, the gap in r²SCAN with a U was up to 1.5 eV too narrow. We have tested no fluoride, whose gap may be several eV too narrow.", "r²SCAN+U can choose the wrong magnetic order, or give one to a crystal that really has none."], "caution": "The crystal's structure or ground state is in some doubt; see the notes after the results.", "values": {"mean_charges_e": {"Zn": 1.59, "Mn": 2.29, "F": -0.65}, "mean_basin_volumes_Å3": {"Zn": 8.5, "Mn": 6.2, "F": 12.7}}, "structure": {"cell": {"a": 4.831, "c": 9.017}, "sites": [["Zn", "2c", "1/3", "2/3", 0.25], ["Mn", "2b", 0, 0, 0], ["F", "12i", 0.0167, 0.314, 0.1168]], "relaxed_in": "r²SCAN+U (U = 1.7 eV on Mn)", "starting_structure": "a calculated one from the Alexandria database"}, "ground_state": {"method": "r²SCAN+U", "program": "our DFT code", "energy_above_hull_meV_per_atom": 8, "magnetic_order": "ferromagnetic", "kind_of_order_is_decided_in_this_method": false}, "notes_on_the_results": {"notes": ["The remaining notes are on the crystal's structure and ground state.", "The crystal lies 8 meV per atom above another structure of this formula, one from the Materials Project in space group R-3.", "The magnetic order is undecided, since the lowest states are too close to rank with confidence.", "The gap depends on the order: in r²SCAN+U and on the same k-points, another state, with opposed spins and no net moment, has a gap that is 0.14 eV wider."]}, "run_times": {"this_property": ["Our DFT code, r²SCAN+U single point with Bader charges (16 atoms, 256 k-points, spin-polarised): 15 s on 16 vCPUs (AMD EPYC)."]}}